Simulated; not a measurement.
{"formula": "BaSn5", "space_group": "P6/mmm", "property": "relaxed structure and ground state", "method": {"name": "AM05", "program": "VASP 6.6.1", "in_general": "The crystal is relaxed with density functional theory in VASP, a plane-wave PAW code, using AM05, a GGA functional, with spin. DFT starts from a learned potential's guess (PET-MAD or PET-OMat) where that lies near the starting structure, and from the starting structure too where the guess goes far. A few collinear magnetic orders are tried wherever a moment survives, and the relaxation keeps the starting symmetry unless such an order lowers it. All this is at 0 K, for perfectly ordered crystals, without zero-point energy, spin–orbit coupling, a Hubbard U or long-range dispersion forces. VASP gives the energies, forces and stresses, and our own optimiser moves the atoms and the cell, with the stress corrected for the finite cutoff."}, "structure": {"cell": {"a": 5.349, "c": 7.046}, "sites": [["Ba", "1a", 0, 0, 0], ["Sn", "1b", 0, 0, 0.5], ["Sn", "4h", "1/3", "2/3", 0.2896]], "relaxed_in": "AM05", "starting_structure": "a calculated one from the Materials Project", "before_relaxation": {"space_group": "P6/mmm", "cell": {"a": 5.387, "c": 7.313}, "sites": [["Ba", "1a", 0, 0, 0], ["Sn", "1b", 0, 0, 0.5], ["Sn", "4h", "1/3", "2/3", 0.296]]}}, "values": {"volume_Å3_per_atom": 29.09, "density_g_per_cm3": 6.95, "formation_energy_eV_per_atom": -0.351, "band_gap_eV": 0.0, "magnetic_order": "none"}, "notes_on_the_results": {"notes": ["Relaxed BaSn₅: space group P6/mmm, 6 atoms in the primitive cell, 29.09 Å³ per atom, 6.95 g/cm³", "Neighbours: Ba has 14 Sn (2 at 3.52 and 12 at 3.70 Å). Sn1 has 12 Sn at 3.43 Å and 2 Ba at 3.52 Å. Sn2 has 7 Sn (1 at 2.97, 3 at 3.09 and 3 at 3.43 Å) and 3 Ba at 3.70 Å.", "Formation energy: −0.351 eV per atom, from bcc Ba (space group Im-3m) and grey Sn (space group Fd-3m).", "Magnetism: no moments survive from a start with parallel spins.", "Band gap (AM05): none, so it is a metal. The density of states at the Fermi level, averaged over about 0.1 eV, is 0.52 per eV per atom."]}, "run_times": {"this_calculation": ["VASP, AM05 single point, 2 runs (6 atoms): 24 s (48 k-points, spin-polarised, light settings) and 72 s (384 k-points) on 16 vCPUs (AMD EPYC).", "The learned potential PET-OMat, finite-difference Hessian to precondition DFT's relaxation, 2 runs (6 atoms): 11 to 14 s each on 4 vCPUs (AMD EPYC).", "VASP, AM05 relaxation, 2 runs (6 atoms, 4 steps): 1.8 min (144 k-points) and 4.3 min (384 k-points) on 16 vCPUs (AMD EPYC).", "VASP, AM05 single point with band energies (6 atoms, 384 k-points, bands at 78 k-points): 1.9 min on 16 vCPUs (AMD EPYC).", "Together these used 2.6 vCPU-hours."]}}